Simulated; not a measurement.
{"formula": "CsCuBe2F8", "space_group": "R-3", "property": "magnetic ground state among collinear orders", "method": {"name": "r²SCAN", "program": "dft", "known_error": "On insulators without a U in our tests, it told rightly whether a magnet has a net moment or is an antiferromagnet in 124 of 135, missed measured ordered moments by 0.4 μB on average, and gave an order to 9 of 22 that really have none. Its competing phases and elements may have used any of our builds. Put on one zero, their energies agreed within 0.13 meV per atom in nine of ten, but about one magnetic run in fifty ended in another state."}, "notes": ["The moments are spins alone, and a site's is that within a sphere whose radius is about 0.4 of its atom's shortest bond.", "A label such as F2 counts that element's sites, in the structure's order."], "caution": "Some of these results are doubtful; see the notes after them.", "structure": {"cell": {"a": 4.793, "c": 25.881}, "sites": [["Cs", "3a", 0, 0, 0], ["Cu", "3b", 0, 0, 0.5], ["Be", "6c", 0, 0, 0.2298], ["F", "6c", 0, 0, 0.2875], ["F", "18f", 0.0061, 0.3779, 0.8761]], "relaxed_in": "r²SCAN", "starting_structure": "a calculated one from the Alexandria database"}, "values": {"magnetic_order": "ferromagnetic", "kind_of_order_is_decided_in_this_method": false, "net_moment_μB_per_formula_unit": 2.0, "magnetisation_T": 0.14, "site_moments_μB": {"Cu": 1.25, "F2": 0.11}, "list_of_orders": [{"order": "parallel spins", "energy_meV_per_magnetic_atom": 0}, {"order": "spins opposed in none of the Cu–Cu pairs at 4.79 Å and all at 9.06 Å", "energy_meV_per_magnetic_atom": 0.0}, {"order": "spins opposed in 2/3 of the Cu–Cu pairs at 4.79 Å and 1/3 at 9.06 Å", "energy_meV_per_magnetic_atom": 1.8}, {"order": "spins opposed in 2/3 of the Cu–Cu pairs at 4.79 Å and half at 9.06 Å", "energy_meV_per_magnetic_atom": 1.8}]}, "ground_state": {"method": "r²SCAN", "program": "dft", "energy_above_hull_meV_per_atom": 17}, "notes_on_the_results": {"notes": ["By their coarse meshes of k-points, the list's energies can be several meV off.", "The magnetic order is undecided, since the lowest states are too close to rank with confidence. One of them has opposed spins and no net moment, and the values are for another.", "This is the lowest state found from six collinear starts. The list's distances and energies, per Cu, are from rougher runs with fewer k-points, on the structure relaxed from parallel spins. With the full k-points, and relaxed only where that promised a gain, the best other state lies within 0.1 meV per Cu of it. The list leaves out further states, from +1.8 up.", "Without a U, the gap in r²SCAN of a compound with moments on an open d shell can be several times too narrow."]}}